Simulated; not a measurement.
{"formula": "Cs3Cu2NpBr9", "space_group": "P-3m1", "property": "relaxed structure and formation energy", "method": {"name": "r²SCAN+U+rVV10 (U = 3 eV on Cu)", "program": "dft", "known_error": "On oxides, oxysalts and halides of mono- and divalent Cu in our tests, each left out of the fit of its elements' energies, it missed measured formation enthalpies by 0.02 eV per atom on average."}, "notes": ["A learned potential took the relaxation's first steps, and DFT finished it. No distortion of lower symmetry was looked for, except any that an order of spins or orbitals brings, so the crystal may be unstable against one.", "The hull is built from a list of measured and predicted phases of these elements, in the same method. Most of those were relaxed by a learned potential and then loosely by DFT, which in a few left the potential's cell as it was.", "The energies of the metals with a U, and of O₂, F₂ and Cl₂, each have a shift that is fitted to measured formation enthalpies.", "A label such as Cs1 counts that element's sites, in the structure's order.", "Our list of phases has no other structure of this formula, so none was compared.", "A partly filled 5f shell has several states in r²SCAN, and a calculation can end in one that is up to 0.1 eV per atom above the lowest, with another gap and another ranking of the magnetic orders.", "The moments on neptunium are the spins alone, without the orbital moment, which opposes the spin and is usually as large or larger. The real moments on neptunium, and their order, may be quite different, or they may vanish.", "Neptunium has no stable isotope, so this crystal is radioactive.", "r²SCAN+U+rVV10 can choose the wrong magnetic order, or give one to a crystal that really has none."], "caution": "Some of these results are doubtful; see the notes after them.", "values": {"formation_energy_eV_per_atom": -1.538, "energy_above_hull_meV_per_atom": 50, "band_gap_eV": 0.37, "gap_is_direct": true, "least_direct_gap_eV": 0.37, "density_g_per_cm3": 5.04, "volume_Å3_per_atom": 32.54, "magnetic_order": "ferromagnetic", "kind_of_order_is_decided_in_this_method": false, "net_moment_μB_per_formula_unit": 3.0, "dimensions_of_bonding": 3, "is_polar": false, "nearest_neighbours_Å": {"Cu–Br": 2.44, "Np–Br": 2.76, "Cs–Br": 3.72}, "neighbours": {"Cs1": "12 Br (6 at 3.86 and 6 at 3.87 Å) [CsBr₁₂ cuboctahedron]", "Cs2": "12 Br (3 at 3.72, 6 at 3.87 and 3 at 3.98 Å) and 1 Cu at 3.96 Å [CsBr₁₂ cuboctahedron]", "Cu": "6 Br (3 at 2.44 and 3 at 3.08 Å) [CuBr₆ octahedron, uneven bonds, angles 76 to 105°]", "Np": "6 Br at 2.76 Å [NpBr₆ octahedron]", "Br1": "2 Cu at 2.44 Å (180° apart) and 4 Cs (2 at 3.72 and 2 at 3.86 Å)", "Br2": "1 Np at 2.76 Å, 1 Cu at 3.08 Å and 4 Cs (3 at 3.87 and 1 at 3.98 Å)"}, "lowest_mixture_of_other_formulas": [{"formula": "Cs2NpBr6", "space_group": "Fm-3m", "share_of_atoms": 0.6, "formation_energy_eV_per_atom": -1.94, "structure_is_from": "the Materials Project"}, {"formula": "CsCu2Br3", "space_group": "Cmcm", "share_of_atoms": 0.4, "formation_energy_eV_per_atom": -1.062, "structure_is_from": "the Materials Project"}], "energy_above_that_mixture_meV_per_atom": 50}, "structure": {"cell": {"a": 7.728, "c": 9.438}, "sites": [["Cs", "1a", 0, 0, 0], ["Cs", "2d", "1/3", "2/3", 0.3154], ["Cu", "2d", "1/3", "2/3", 0.8957], ["Np", "1b", 0, 0, 0.5], ["Br", "3e", 0.5, 0, 0], ["Br", "6i", 0.1695, 0.8305, 0.6673]], "relaxed_in": "r²SCAN+U+rVV10 (U = 3 eV on Cu)", "before_relaxation": {"source": "a calculated one from the Alexandria database", "space_group": "P-3m1", "cell": {"a": 8.116, "c": 10.114}, "sites": [["Cs", "1a", 0, 0, 0], ["Cs", "2d", "1/3", "2/3", 0.3542], ["Cu", "2d", "1/3", "2/3", 0.9681], ["Np", "1b", 0, 0, 0.5], ["Br", "3e", 0.5, 0, 0], ["Br", "6i", 0.1621, 0.8379, 0.6594]]}}, "notes_on_the_results": {"notes": ["The crystal's relaxation moved far from the starting structure.", "Through its 6 Br, Cu shares corners with 3 Cu (Cu–Br–Cu 180°) and 3 Np. Through its 6 Br, Np shares corners with 6 Cu. That count leaves out Cs.", "The formation energy is relative to bcc Cs, Cu's fitted energy, α-Np and solid Br₂.", "The magnetic order is undecided, since the states that were compared may fill their orbitals differently.", "Occupations of the d shells' natural orbitals, out of 1 for each spin, with U = 3 eV on Cu: Cu, 1.00 × 2, 0.99 × 3 in both spins.", "The band gap is direct, at A. Both edges of the gap belong to the majority spin. The valence bands are as high at Γ, to within 0.01 eV. r²SCAN puts the filled 5f levels of neptunium too high and the empty ones too low, so the real gap may be much wider than r²SCAN's, as it was by 1.5 to 2 eV in our tests of three dioxides.", "Its bands and formation energy have no values with spin–orbit coupling, since the further runs for that didn't find the crystal's gap again, even without the coupling. In r²SCAN+U+rVV10 their gaps are 0.36 eV with it and 0.22 eV without it, on their own k-mesh."]}, "run_times": {"relaxation_and_ground_state": ["The learned potential PET-OMat, first guess at the structure, which DFT may not use (15 atoms): 7 s on 4 vCPUs (Intel Xeon).", "r²SCAN+U+rVV10 single point, 2 runs (15 atoms, spin-polarised): 1.7 min (36 k-points, light settings) and 2.2 min (18 k-points) on 4 vCPUs (Intel Xeon).", "r²SCAN+U+rVV10 single point, 9 runs (spin-polarised): from 24 s (15 atoms, 4×4×4 k-mesh, light settings) to 13 min (30 atoms, 48 k-points) on 16 vCPUs (Intel Xeon), summing to 33 min.", "r²SCAN+U+rVV10 relaxation, 2 runs (spin-polarised): 3.8 min (15 atoms, 36 k-points, 12 steps) and 4.9 min (30 atoms, 18 k-points, 7 steps) on 16 vCPUs (Intel Xeon).", "r²SCAN+U+rVV10 relaxation (30 atoms, 18 k-points, spin-polarised, 2 steps): 3.5 min on 32 vCPUs (Intel Xeon).", "r²SCAN+U+rVV10 single point with band energies, 3 runs (15 atoms, spin-polarised): from 56 s (36 k-points, bands at 12 k-points) to 1.7 min (100 k-points, bands at 38 k-points) on 16 vCPUs (Intel Xeon), summing to 3.9 min.", "r²SCAN+U+rVV10+SOC single point with band energies, 2 runs (15 atoms, 36 k-points): 3.8 min (bands at 12 k-points) and 16 min (with a search for the band edges over many further k-points) on 16 vCPUs (Intel Xeon).", "Together these used 19 vCPU-hours."]}}